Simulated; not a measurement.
{"formula": "Mg2SiSe4", "space_group": "Pnma", "property": "point defect", "of": {"defect": "P on Si's site"}, "method": {"name": "HSE06 supercell at one k-point, with the atoms held where r²SCAN left them after a search in PBEsol, and corrected for its size", "program": "VASP 6.6.1, with our DFT code for the band gap and the permittivities, and pydefect 0.10.1 for the correction", "known_error": "Twenty donors' levels were 0.13 eV from measured ones on average, but the eight deeper than 0.1 eV were 0.3 off and the worst 1.2."}, "notes": ["Charges from +1 to −3 were calculated, in a supercell of 56 atoms whose images lie 10.0 Å apart. There, at one mean-value k-point, away from Γ, VASP relaxed 18 defect structures with PBEsol, and then, with r²SCAN, the best at each charge that the defect held. A relaxation stops, often at its first step in the second functional, once it is predicted to gain under 4 meV more in the first or 8 meV in the second, and that gain is counted. One that runs out of steps may have up to 50 meV left. The size correction (after Kumagai and Oba) uses a static permittivity of 9.4 to 10.7 by axis.", "Only the nearest neighbours are listed, so longer bonds may be left out.", "The remaining notes are on the crystal's structure and ground state.", "The gap in r²SCAN is typically 20 to 30% too narrow, by our tests."], "caution": "Some of these results are doubtful; see the notes after them.", "values": {"host_band_gap_eV": 3.07, "stable_charges": [1, -1, -3], "transition_levels": [{"charges": "+1/-1", "above_valence_band_eV": 1.81, "below_conduction_band_eV": 1.26}, {"charges": "-1/-3", "above_valence_band_eV": 2.77, "below_conduction_band_eV": 0.29}]}, "structure": {"cell": {"a": 13.405, "b": 7.831, "c": 6.254}, "sites": [["Mg", "4a", 0, 0, 0], ["Mg", "4c", 0.2318, 0.25, 0.4939], ["Si", "4c", 0.4111, 0.25, 0.9045], ["Se", "4c", 0.0677, 0.25, 0.7431], ["Se", "4c", 0.4076, 0.25, 0.2646], ["Se", "8d", 0.1673, 0.5212, 0.2491]], "relaxed_in": "r²SCAN", "starting_structure": "a calculated one from the Materials Project"}, "ground_state": {"method": "r²SCAN", "program": "our DFT code", "energy_above_hull_meV_per_atom": 0, "magnetic_order": "none"}, "notes_on_the_results": {"notes": ["VASP then ran HSE06 on five of the defect's structures and on the perfect cell, with the atoms held. Those are the states that were stable in r²SCAN or might become so, and the hybrid hasn't tested any other charge. The valence-band top is the perfect cell's highest level, moved by r²SCAN's step from its k-point to the true top, and the gap of 3.1 eV is HSE06's by our DFT code.", "As the Fermi level rises through the gap, the defect's charge goes from +1 to −1, then −3. (+1/−1) lies 1.81 eV above the valence-band top and 1.26 eV below the conduction-band bottom. It takes more than one electron at once (negative U), and there the charge 0 lies 0.20 eV higher. (−1/−3) lies 2.77 eV above the valence-band top and 0.29 eV below the conduction-band bottom. It takes more than one electron at once (negative U), and there the charge −2 lies 0.12 eV higher.", "Counting from the valence-band top, the study from r²SCAN's energies, in the same gap, has (+1/−1) at 1.79 eV; (−1/−3) at 2.75 eV.", "At a charge of +1, it has 4 Se at 2.20 to 2.25 Å, where Si had 4 Se at 2.25 to 2.29 Å. At a charge of −1, it has 3 Se at 2.29 Å, where Si had 4 Se at 2.25 to 2.29 Å (of which 1 Se is now 3.97 Å away), and lies 1.5 Å off the site. At a charge of −3, it has 1 Si at 2.33 Å and 3 Se at 2.40 to 2.66 Å, where Si had 4 Se at 2.25 to 2.29 Å (of which 1 Se is now 3.32 Å away), and lies 0.9 Å off the site, and one Si atom has moved 1.5 Å towards the defect's site.", "That near the conduction-band bottom, and at so high a charge, (−1/−3) may not lie in the gap at all, given the error of the correction for the cell's size.", "HSE06 often makes so wide a gap too narrow, by a few tenths of an eV or, in the widest, by over 2 eV, so levels may lie further from one edge or both than is given, and one just inside the true gap may be missed."]}, "run_times": {"this_property": ["Our DFT code, r²SCAN single point (28 atoms, 18 k-points): 23 s on 4 vCPUs (AMD EPYC).", "Our DFT code, HSE06 single point (28 atoms, 18 k-points): 1.9 min on 32 vCPUs (AMD EPYC).", "Our DFT code, r²SCAN single point with band energies (28 atoms, 32 k-points, bands at 4 k-points): 14 s on 16 vCPUs (AMD EPYC).", "Our DFT code, r²SCAN DFPT Γ-point phonons, permittivity and Born charges with their ground state (28 atoms, 24 k-points, further k-points of its own for the field's response): 3.7 min on 16 vCPUs (AMD EPYC).", "pydefect, finite-size charge corrections, 23 runs: 2 to 3 s each on 4 vCPUs, summing to 55 s.", "Its runs, timed or not, include those on the perfect crystal, and the semilocal search for the defect's structures."]}}